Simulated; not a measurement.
{"title": "Selective deposition: H₂ [hydrogen] on what RuCpEt(CO)₂ [dicarbonyl(cyclopentadienyl)(ethyl)ruthenium] leaves on amorphous WO₃ with 4.1 OH per nm² (a model of tungsten's native oxide)", "notation": "A star marks what is bound to the surface. Cp is cyclopentadienyl, Et is ethyl and CO is carbonyl. Where an atom is called the face's, it may be the fragment's.", "series": [{"series": "Selective deposition: H₂ [hydrogen] on what RuCpEt(CO)₂ [dicarbonyl(cyclopentadienyl)(ethyl)ruthenium] leaves on each surface", "what_changes": "the surface"}, {"series": "Selective deposition: H₂ [hydrogen] on what each precursor leaves on amorphous WO₃ with 4.1 OH per nm² (a model of tungsten's native oxide)", "what_changes": "the precursor"}, {"series": "Selective deposition: each co-reactant on what RuCpEt(CO)₂ [dicarbonyl(cyclopentadienyl)(ethyl)ruthenium] leaves on amorphous WO₃ with 4.1 OH per nm² (a model of tungsten's native oxide)", "what_changes": "the co-reactant"}], "method": {"slab": "The slab is a free film of fixed area, which a learned potential quenched from the melt, gave three split water molecules on top, and annealed. r²SCAN+rVV10 then relaxed it, and found no lower form in three anneals of 2 ps from 700 K. Its lower part is held, and its back is bare. It carries the product of the fastest first reaction that was found, O–H* + RuCpEt(CO)₂ → O–Ru(C₅H₅)(CO)₂* + C₂H₆. For this record DFT relaxed all but the 41 held atoms of the slab's 119 (RuW₂₄C₇H₁₀O₇₇), in a periodic cell of 13.00 by 13.00 Å at 120° (1.46 nm²) that is 30 Å high.", "dft": "Plane-wave PAW DFT, with a cutoff of 540 eV (around which the plane waves fade out), the Γ point alone, Gaussian smearing of 0.01 eV and a dipole correction. Each gas is one molecule in a box, at the same cutoff. Structures were converged on r²SCAN+rVV10's own forces, to 0.03 eV/Å unless a doubt says otherwise, by our optimiser, in which a learned potential only chooses the next point. Each energy is then a single point with a search for lower electronic states, magnetic ones included. The values in HSE06-D3(BJ), optB88-vdW, rev-vdW-DF2 and ωB97M-V are such single points on r²SCAN+rVV10's structures, and not those methods' own minima or saddles.", "search_for_poses": "The bound state is the lowest unreacted one that the searches for reactions met, so only places near the reacting sites were tried.", "search_for_reactions": "The sorts of reaction were chosen by rule, from the molecule's groups and the face's sites. Each was searched with the potential PET-MAD (PET-MAD-S 1.6, learned from r²SCAN without spin), with D3(BJ) added, from many docked starts at a few sites of each kind, by climbing from half-made bonds and by driving them. A second search with a learned potential proposed further paths. DFT followed the likeliest paths of the likeliest sorts, going by their tops and by how firmly their products are held. A product is its own path's, and a lower one may lie at another site. A saddle has a negative curvature in DFT, and was followed down on both sides. No barrier was searched for between the gas, the bound state and a path's own start. A lower path, or another reaction altogether, may exist.", "warnings": "The optimiser's points go through the program's interface for dynamics, which can warn of a trajectory's energy whenever the search jumps to an unrelated structure. A real change of electronic state at a given structure shows against its single point, and is then listed as a doubt.", "states": "All of these are r²SCAN+rVV10's, unless a key names another method. An atom's number is its place in the cell, and a bonded neighbour is any atom within about 1.3 times the sum of the covalent radii, which at a saddle can be a mere contact. Energies count from the surface before the step, with any arriving gas far away. An imaginary wavenumber is from DFT's curvature along a direction that the optimiser's model gave, so its size is a lower limit. A slab's gap and edges are those of the whole thin slab at its k-points, surface states and underside included, so they aren't the material's own. Where a molecule has no bound empty level, its LUMO is a state of its box. The dipole is the whole cell's, and is positive where its positive end is on top. Lists of vibrations hold the other atoms still, and so can give a smaller imaginary one. Positions are those of the molecule and the atoms that hold it, with the vacuum along +z."}, "known_errors": ["This method's transition states missed our check against measurements: r²SCAN+rVV10 put 18 of 19, mostly of small molecules on silicon and metals, lower against the gas than experiments do, and was off by 0.38 eV on average (76% of their mean size, or 3.7 decades in a rate at 250 °C), and rev-vdW-DF2 by 0.30 eV (59%). A second check judged r²SCAN+rVV10's mean errors by pass marks that we fixed beforehand. Its measurements are mostly of small molecules, and its desorptions mostly of weakly bound ones, near 200 K. The 55 free-energy barriers to desorption from metals were 22% off, mostly too high, which passes, but is no better than guessing one value for all (rev-vdW-DF2 was 30% off, mostly too low, and misses). Without Au and Ag r²SCAN+rVV10's error is 32%, which would miss. The 31 on bare oxides and graphite were 18% off, which passes (rev-vdW-DF2 was 29% off, and misses). The 20 prefactors of desorption were 1.5 decades off, mostly too high, which only just passes, but is no better than guessing one value for all. The 16 free-energy barriers to a first reaction on metals were 26% off, mostly too low, which misses (rev-vdW-DF2 was 26% off, mostly too low, and misses). The 14 free-energy barriers to a layer's decomposition on metals were 51% off, mostly too high, which misses, and is no better than guessing one value for all (rev-vdW-DF2 was 50% off, and misses). The worst was four times too high, in a perfect layer that left its fragments no free site, and 3 more layers gave no value. The 10 chances that a precursor reacts at a collision were 4.2 decades off, too high in 8, which misses, and is no better than guessing one value for all (rev-vdW-DF2 was 4.0 decades off, too high in 8, and misses). About half of those references are our estimates from the dose that saturates a face, whereas the calculation is for its best site. The 12 chances that H₂ or CH₄ reacts at a collision with a metal were 1.6 decades off, too high in 12, which passes (rev-vdW-DF2 was 1.0 decades off, too high in 10, and passes). The 43 full layers' densities were 27% off, which misses. On metals the outcome was right for 42 of 43 molecules that react on heating, and 18 of 27 that leave whole, which misses. Another 5 of its slowest cases hadn't ended. No rate was checked for a precursor of Mo, Ru or Hf, on a native oxide, or for any precursor on a layer.", "In r²SCAN+rVV10, 39 bound states moved by 0.02 eV on average (1% of the binding), and by 0.2 eV at most. The tops of 34 fastest reactions moved by 0.11 eV (11% of the barrier): four were lower by 0.1 to 0.5 eV, and three were higher, the worst by 0.8 and 1.2 eV. Once a slower reaction's top fell by 0.5 eV, which made it the fastest. Both searches share their potentials and their rules for sites, so they can miss the same path.", "Outside the rates, energies are electronic ones, extrapolated to no smearing, with no zero-point, thermal or entropy terms and no spin–orbit coupling. They hold for this slab and coverage, and the slab's size wasn't varied for this case.", "The face is one ideal slab, without steps, defects or impurities other than any that its description names, and it carries one such molecule in each cell.", "These are calculated steps on ideal slabs, and no forecast of whether or where a film grows, even where the methods agree. A rule that we built on such steps called 22 of 50 published cases of selective deposition rightly (44%), where always saying “no selectivity” gets 25."], "doubts": ["This is one patch of 1.5 nm² of one glass, whose sites differ from each other and from other patches'. All of its W is W(VI), where a real native oxide has lower oxides and the metal beneath it, which can take or give electrons.", "The fragment is taken as given. By r²SCAN+rVV10 at 250 °C and 10 Pa it forms at 10^-0.2 s⁻¹ for each site. That first reaction has doubts of its own.", "Some of these results are doubtful; see the notes after them."], "binding": {"value": {"quantity": "adsorption energy, which is negative where it binds. With its sign turned it's the barrier to desorption, if none lies in the way of adsorption", "eV": {"r²SCAN+rVV10": -0.1, "HSE06-D3(BJ)": -0.12, "optB88-vdW": -0.12, "rev-vdW-DF2": -0.09, "ωB97M-V": -0.11}, "agreement": "The slab's 5 methods with dispersion agree on the sign, and span 0.03 eV, about a value near zero."}, "held_by": "no bond or hydrogen bond, going by distances", "shortest_distances_Å": {"its H to the face's H": 2.04}, "states": {"the surface alone": {"bonded_neighbours_Å": {"H98": "O97 0.96"}, "bader_charges_e": {"H98": 0.61}, "gap_eV": {"r²SCAN+rVV10": 1.95, "HSE06-D3(BJ)": 2.75}, "band_edges_from_the_vacuum_eV": {"r²SCAN+rVV10": {"highest_filled": -6.18, "lowest_empty": -4.23}, "HSE06-D3(BJ)": {"highest_filled": -6.75, "lowest_empty": -4.0}}, "dipole_e_Å": 1.28}, "the free molecule": {"bonded_neighbours_Å": {"H120": "H121 0.74", "H121": "H120 0.74"}, "bader_charges_e": {"H120": 0.0, "H121": 0.0}, "homo_lumo_gap_eV": {"r²SCAN+rVV10": 10.91, "HSE06-D3(BJ)": 11.49}}, "the bound molecule": {"bonded_neighbours_Å": {"H98": "O97 0.96", "H120": "H121 0.75", "H121": "H120 0.75"}, "bader_charges_e": {"H98": 0.62, "H120": 0.0, "H121": 0.01, "sum over the atoms from the gas": 0.01}, "gap_eV": {"r²SCAN+rVV10": 1.96, "HSE06-D3(BJ)": 2.76}, "dipole_e_Å": 1.28}}, "vibrations": {"method": "r²SCAN+rVV10, harmonic, with imaginary wavenumbers written as negative", "moving_atoms": "H2", "zero_point_energy_less_the_reactants_eV": 0.07, "wavenumbers_per_cm": [4356, 471, 230, 208, 173, 153]}, "positions_Å": "O97 7.09 1.79 16.24; H98 7.64 1.10 16.63; H120 8.45 -0.37 17.78; H121 8.96 0.15 17.93"}, "notes_on_the_binding": ["HSE06-D3(BJ)'s values are less sure, since the program warned of the surface alone and the bound molecule (dispersion reference change)."], "reactions": [{"sort": "scission of its H–H bond across the fragment's bond to the face", "equation": "Ru(C₅H₅)(CO)₂* + H₂ → RuH(C₅H₅)(CO)₂* + H*, with that H on an atom that held the fragment, and then RuC₇H₆O₂ leaves to the gas", "reacting_bonds": {"where_the_path's_search_began": "with its hydrogen going to an O atom bonded to one Ru and one W", "bonds_to_form": ["H121–O56", "Ru105–H120"], "bonds_to_break": ["H120–H121"], "bonds_free_to_break_or_stay": ["Ru105–O56"]}, "outcome": "One saddle was found on the path. The product has a lower form, which a learned potential found and DFT relaxed, and the way to it wasn't calculated. The reaction energy is that form's. The by-product was then taken away and the rest relaxed by DFT, with no saddle for its leaving searched for.", "doubts": ["Some of these results are doubtful; see the notes after them."], "values": [{"quantity": "barrier, from the bound molecule to the highest saddle", "eV": {"r²SCAN+rVV10": 1.18, "HSE06-D3(BJ)": 1.19, "optB88-vdW": 1.16, "rev-vdW-DF2": 1.16, "ωB97M-V": 1.11}, "agreement": "The slab's 5 methods with dispersion span 0.08 eV, or 7% of r²SCAN+rVV10's value."}, {"quantity": "energy of the highest saddle, from the reactants apart", "eV": {"r²SCAN+rVV10": 1.08, "HSE06-D3(BJ)": 1.07, "optB88-vdW": 1.04, "rev-vdW-DF2": 1.06, "ωB97M-V": 1.0}, "agreement": "The slab's 5 methods with dispersion agree on the sign, and span 0.08 eV, or 7% of r²SCAN+rVV10's value."}, {"quantity": "reaction energy with all the products on the surface, from the reactants apart", "eV": {"r²SCAN+rVV10": -0.22, "HSE06-D3(BJ)": -0.18, "optB88-vdW": -0.12, "rev-vdW-DF2": -0.18, "ωB97M-V": -0.21}, "agreement": "The slab's 5 methods with dispersion agree on the sign, and span 0.10 eV, or 45% of r²SCAN+rVV10's value."}, {"quantity": "reaction energy with the by-product in the gas, from the reactants apart", "eV": {"r²SCAN+rVV10": 0.65, "HSE06-D3(BJ)": 0.87, "optB88-vdW": 0.88, "rev-vdW-DF2": 0.59, "ωB97M-V": 0.73}, "agreement": "The slab's 5 methods with dispersion agree on the sign, and span 0.29 eV, or 45% of r²SCAN+rVV10's value."}, {"quantity": "desorption energy of the by-product, which includes the surface's relaxation afterwards, with no barrier searched for", "eV": {"r²SCAN+rVV10": 0.87, "HSE06-D3(BJ)": 1.05, "optB88-vdW": 1.0, "rev-vdW-DF2": 0.77, "ωB97M-V": 0.95}, "agreement": "The slab's 5 methods with dispersion agree on the sign, and span 0.28 eV, or 32% of r²SCAN+rVV10's value."}], "notes": ["Where two minima follow each other on the path, the saddle between them wasn't located. They can differ in conformation or in bonding.", "HSE06-D3(BJ)'s values are less sure, since the program warned of the surface before the step, intermediate 1, the saddle, the path's end, the settled product and the product without its by-product (dispersion reference change)."], "states": [{"state": "the path's start", "is": "a minimum", "energy_eV": -0.05, "lengths_Å": {"H121–O56": 4.43, "Ru105–H120": 4.44, "H120–H121": 0.74, "Ru105–O56": 2.04}}, {"state": "intermediate 1", "is": "a minimum", "energy_eV": -0.1, "lengths_Å": {"H121–O56": 3.99, "Ru105–H120": 5.41, "H120–H121": 0.75, "Ru105–O56": 2.04}, "bonded_neighbours_Å": {"O56": "W73 1.77, Ru105 2.04", "Ru105": "C118 1.88, C116 1.88, C107 2.20, C106 2.20, C108 2.26, C110 2.27, C109 2.30, O56 2.04", "H120": "H121 0.75", "H121": "H120 0.75"}, "bader_charges_e": {"O56": -0.98, "Ru105": 1.04, "H120": 0.0, "H121": 0.01, "sum over the atoms from the gas": 0.01}, "gap_eV": {"r²SCAN+rVV10": 1.96, "HSE06-D3(BJ)": 2.76}, "dipole_e_Å": 1.28}, {"state": "the saddle", "is": "a saddle", "energy_eV": 1.08, "lengths_Å": {"H121–O56": 2.08, "Ru105–H120": 2.37, "H120–H121": 0.76, "Ru105–O56": 2.63}, "angles_deg": {"H120–H121–O56": 144, "Ru105–O56–H121": 60, "H121–H120–Ru105": 83, "O56–Ru105–H120": 66}, "imaginary_wavenumber_per_cm": 282, "bonded_neighbours_Å": {"O56": "W73 1.74", "Ru105": "C118 1.86, C116 1.90, C106 2.15, C107 2.22, C108 2.26, C110 2.28, C109 2.30", "H120": "H121 0.76", "H121": "H120 0.76"}, "bader_charges_e": {"O56": -0.97, "Ru105": 0.95, "H120": -0.04, "H121": 0.07, "sum over the atoms from the gas": 0.03}, "gap_eV": {"r²SCAN+rVV10": 2.23, "HSE06-D3(BJ)": 3.07}, "dipole_e_Å": 1.54}, {"state": "the path's end", "is": "a minimum", "energy_eV": -0.11, "lengths_Å": {"H121–O56": 0.99, "Ru105–H120": 1.6, "H120–H121": 1.76, "Ru105–O56": 3.43}, "bonded_neighbours_Å": {"O56": "H121 0.99, W73 1.84", "Ru105": "H120 1.60, C116 1.86, C118 1.86, C109 2.27, C107 2.28, C108 2.28, C110 2.28, C106 2.29", "H120": "Ru105 1.60", "H121": "O56 0.99"}, "bader_charges_e": {"O56": -1.12, "Ru105": 0.75, "H120": -0.16, "H121": 0.62, "sum over the atoms from the gas": 0.47}, "gap_eV": {"r²SCAN+rVV10": 1.34, "HSE06-D3(BJ)": 2.02}, "dipole_e_Å": 0.62}, {"state": "the settled product", "bonded_neighbours_Å": {"O56": "H121 0.98, W73 1.85", "Ru105": "H120 1.61, C118 1.87, C116 1.87, C110 2.27, C108 2.27, C106 2.27, C109 2.27, C107 2.27", "H120": "Ru105 1.61", "H121": "O56 0.98"}, "bader_charges_e": {"O56": -1.11, "Ru105": 0.76, "H120": -0.23, "H121": 0.62}, "gap_eV": {"r²SCAN+rVV10": 1.54, "HSE06-D3(BJ)": 2.26}, "dipole_e_Å": 0.66}, {"state": "the product without its by-product", "bonded_neighbours_Å": {"O56": "H121 0.98, W73 1.86", "H121": "O56 0.98"}, "bader_charges_e": {"O56": -1.13, "H121": 0.65}, "gap_eV": {"r²SCAN+rVV10": 2.83, "HSE06-D3(BJ)": 3.84}, "dipole_e_Å": 0.38}], "vibrations_at_its_top": {"method": "r²SCAN+rVV10, harmonic, with imaginary wavenumbers written as negative", "moving_atoms": "C2H2O3Ru", "zero_point_energy_less_the_reactants_eV": 0.07, "wavenumbers_per_cm": [4147, 2107, 2052, 873, 627, 600, 565, 518, 503, 472, 460, 419, 275, 268, 247, 221, 202, 163, 147, 100, 75, 68, 49, -296]}, "positions_Å": {"the saddle": "O56 9.98 3.70 16.57; W73 10.11 3.69 14.84; Ru105 10.42 4.86 18.89; C106 10.92 6.92 19.29; C107 9.60 6.70 19.83; C108 8.75 6.38 18.76; C109 9.51 6.49 17.54; C110 10.82 6.86 17.85; C116 12.09 4.11 18.38; C118 10.56 4.08 20.57; H120 8.84 3.11 18.98; H121 9.14 2.92 18.31", "the product without its by-product": "O56 10.32 3.55 16.52; W73 10.20 3.71 14.68; H121 10.68 2.79 17.03"}, "notes_on_the_results": {"doubts": ["Its by-product was taken away and the rest relaxed. A short scan of any bond that held it met nothing harder than the reaction itself, but no saddle was searched for, so the rate is an upper limit."]}}], "other_sorts_that_were_searched": [{"sort": "transfer of its hydrogen to the fragment's C₅H₅", "equation": "Ru(C₅H₅)(CO)₂* + H₂ → RuH(CO)₂* + CpH", "outcome": "DFT followed it, but its top, its product or its rate was unsound, so its values are left out. As calculated it wasn't clearly faster than those that are given, though it might be."}], "rates": {"about": "Rates are by transition-state theory, from each named method's energies on r²SCAN+rVV10's structures, with a value for each temperature. The spread is the range of the methods' logarithms. rev-vdW-DF2 and optB88-vdW are close kin, so their agreement shows little. Gases are ideal, with their translation, rigid rotation, symmetry number and spin. Calculated vibrations are r²SCAN+rVV10's harmonic ones, of the whole molecule and of the surface's light atoms that it engages. A small imaginary one counts as real, and any under 50 cm⁻¹ is raised to that. Every site is taken to cover 0.2 nm², to match the calculated one, to ignore its neighbours and to trap each molecule that strikes it while it's empty. Desorption follows from that by detailed balance. “At once” marks a constant over kT/h, about 10¹³ s⁻¹, where this theory fails and no spread is given. A reaction's rate is how fast an unreacted site is converted for good, if that were its only reaction. A product can fall back until its by-product leaves, or until a further step uses it up, which is assumed to take a second. Only the time that a site spends unreacted is counted, so a rate can exceed that step's. The rate includes the wait for a molecule, so it can't exceed the collisions, and methods that all reach that limit may still differ on the barrier. Tunnelling, other conformers and a weakly bound molecule's free gliding are left out, so the spread isn't the whole error. These are single steps on an ideal face, and not rates of growth.", "celsius": [150, 250, 350, 450], "gas_pressure_Pa": 10, "log10_collisions_with_a_site_per_second": [5.3, 5.2, 5.2, 5.1], "the_whole_molecule": {"vibrations": "calculated", "entropy_of_adsorption_J_per_mol_K_at_250_C_and_1_bar": -85, "desorption": {"log10_rate_constant_per_second": {"r²SCAN+rVV10": ["at once", "at once", "at once", "at once"], "rev-vdW-DF2": ["at once", "at once", "at once", "at once"], "optB88-vdW": ["at once", "at once", "at once", "at once"], "HSE06-D3(BJ)": ["at once", "at once", "at once", "at once"], "ωB97M-V": ["at once", "at once", "at once", "at once"]}}, "log10_share_of_sites_taken_if_it_did_not_react": {"r²SCAN+rVV10": [-8.1, -8.2, -8.2, -8.2], "rev-vdW-DF2": [-8.2, -8.2, -8.2, -8.2], "optB88-vdW": [-7.9, -8.0, -8.0, -8.1], "HSE06-D3(BJ)": [-7.8, -8.0, -8.0, -8.1], "ωB97M-V": [-8.0, -8.1, -8.1, -8.1], "spread": [0.4, 0.2, 0.2, 0.1]}}, "reactions": [{"equation": "Ru(C₅H₅)(CO)₂* + H₂ → RuH(C₅H₅)(CO)₂* + H*, with that H on an atom that held the fragment, and then RuC₇H₆O₂ leaves to the gas", "vibrations": "calculated", "over_its_transition_state_from_the_bound_molecule": {"log10_prefactor_per_second_at_250_C": 12.4, "arrhenius_activation_energy_eV_at_250_C": {"r²SCAN+rVV10": 1.17, "rev-vdW-DF2": 1.15, "optB88-vdW": 1.15, "HSE06-D3(BJ)": 1.18, "ωB97M-V": 1.1}, "log10_rate_constant_per_second": {"r²SCAN+rVV10": [-1.6, 1.1, 2.9, 4.2], "rev-vdW-DF2": [-1.3, 1.3, 3.1, 4.4], "optB88-vdW": [-1.3, 1.3, 3.1, 4.4], "HSE06-D3(BJ)": [-1.7, 1.0, 2.8, 4.2], "ωB97M-V": [-0.7, 1.8, 3.5, 4.7], "spread": [1.0, 0.8, 0.7, 0.5]}}, "log10_reverse_rate_constant_per_second": {"r²SCAN+rVV10": [-0.4, 2.4, 4.3, 5.7], "rev-vdW-DF2": [0.3, 3.0, 4.8, 6.1], "optB88-vdW": [1.3, 3.8, 5.5, 6.8], "HSE06-D3(BJ)": [0.1, 2.8, 4.7, 6.1], "ωB97M-V": [0.6, 3.3, 5.1, 6.4], "spread": [1.7, 1.4, 1.2, 1.1]}, "desorption_of_its_by_product": {"log10_prefactor_per_second_at_250_C": 18.0, "arrhenius_activation_energy_eV_at_250_C": {"r²SCAN+rVV10": 0.77, "rev-vdW-DF2": 0.66, "optB88-vdW": 0.89, "HSE06-D3(BJ)": 0.94, "ωB97M-V": 0.84}, "log10_rate_constant_per_second": {"r²SCAN+rVV10": [8.8, 10.6, 11.7, 12.6], "rev-vdW-DF2": [10.0, 11.6, 12.6, "at once"], "optB88-vdW": [7.4, 9.4, 10.8, 11.7], "HSE06-D3(BJ)": [6.7, 8.9, 10.3, 11.3], "ωB97M-V": [7.9, 9.9, 11.1, 12.1], "spread": [3.3, 2.7, 2.3, null]}}, "log10_chance_that_a_colliding_molecule_reacts_before_it_leaves": {"r²SCAN+rVV10": [-14.9, -12.3, -10.4, -9.1], "rev-vdW-DF2": [-14.7, -12.1, -10.3, -9.0], "optB88-vdW": [-14.4, -11.9, -10.1, -8.8], "HSE06-D3(BJ)": [-14.8, -12.2, -10.4, -9.0], "ωB97M-V": [-13.9, -11.5, -9.8, -8.5], "spread": [1.0, 0.8, 0.6, 0.6]}, "log10_rate_per_site_per_second": {"r²SCAN+rVV10": [-9.6, -7.0, -5.3, -4.0], "rev-vdW-DF2": [-9.4, -6.9, -5.1, -3.8], "optB88-vdW": [-9.1, -6.6, -4.9, -3.7], "HSE06-D3(BJ)": [-9.5, -7.0, -5.2, -3.9], "ωB97M-V": [-8.7, -6.3, -4.6, -3.4], "spread": [0.9, 0.7, 0.7, 0.6]}}]}, "notes_on_the_results": {"doubts": ["D3's coefficients for W switch near these structures, by a step of about 0.13 eV for each such atom, so HSE06-D3(BJ)'s values are less sure."]}, "run_times": ["r²SCAN+rVV10 relaxation, with the learned potential PET-MAD choosing the steps, 11 runs (105 to 121 atoms): 120 to 687 s each on 16 vCPUs (AMD EPYC, Intel Xeon).", "r²SCAN+rVV10 single point, with a search for lower electronic states, 26 runs (105 to 121 atoms): 74 to 1,166 s each on 16 vCPUs (AMD EPYC, Intel Xeon).", "r²SCAN+rVV10 relaxation of a molecule in the DFT code, with the learned potential PET-MAD choosing the steps, 4 runs (2 to 16 atoms): 13 to 107 s each on 8 vCPUs (AMD EPYC, Intel Xeon).", "r²SCAN+rVV10 single point of a molecule in the DFT code, with a search for lower electronic states, 4 runs (2 to 16 atoms): 18 to 116 s each on 8 vCPUs (AMD EPYC, Intel Xeon).", "search for the step's paths with the learned potential PET-MAD and D3(BJ), 2 runs (121 atoms): 2,922 to 3,484 s each on 16 vCPUs (AMD EPYC).", "first guesses at the step's saddles with the learned potential PET-MAD and D3(BJ), 2 runs (121 atoms): 518 to 712 s each on 16 vCPUs (AMD EPYC, Intel Xeon).", "searches for saddles and their ends with a learned potential, and not DFT, 6 runs (121 atoms): 10 to 480 s each on one shared H100.", "turning groups about their bonds, with no energies, 2 runs: 3 to 4 s each on 4 vCPUs (AMD EPYC).", "checks of the proposed structures with the learned potential PET-MAD and D3(BJ), 2 runs (121 atoms): 355 to 559 s each on 8 vCPUs (AMD EPYC, Intel Xeon).", "r²SCAN+rVV10 search for saddles and their ends in the DFT code, with the learned potential PET-MAD choosing the steps, 2 runs (121 atoms): 874 to 6,125 s each on 32 vCPUs (AMD EPYC, Intel Xeon).", "anneals by molecular dynamics, and relaxations with a learned potential, and not DFT, 3 runs (110 to 121 atoms): 26 to 64 s each on one shared H100.", "rev-vdW-DF2 single point, with a search for lower electronic states, 3 runs (105 to 121 atoms): 50 to 184 s each on 16 vCPUs (AMD EPYC, Intel Xeon).", "optB88-vdW single point, with a search for lower electronic states, 3 runs (105 to 121 atoms): 75 to 146 s each on 16 vCPUs (AMD EPYC, Intel Xeon).", "HSE06-D3(BJ) single point, with a search for lower electronic states, 3 runs (105 to 121 atoms): 421 to 553 s each on 16 vCPUs (AMD EPYC).", "ωB97M-V single point, with a search for lower electronic states, 3 runs (105 to 121 atoms): 1,608 to 2,831 s each on 16 vCPUs (AMD EPYC, Intel Xeon).", "rev-vdW-DF2 single point of a molecule in the DFT code, with a search for lower electronic states, 4 runs (2 to 16 atoms): 10 to 57 s each on 8 vCPUs (AMD EPYC, Intel Xeon).", "optB88-vdW single point of a molecule in the DFT code, with a search for lower electronic states, 4 runs (2 to 16 atoms): 10 to 59 s each on 8 vCPUs (AMD EPYC, Intel Xeon).", "HSE06-D3(BJ) single point of a molecule in the DFT code, with a search for lower electronic states, 3 runs (2 to 11 atoms): 9 to 34 s each on 8 vCPUs (AMD EPYC).", "ωB97M-V single point of a molecule in the DFT code, with a search for lower electronic states, 3 runs (2 to 11 atoms): 25 to 143 s each on 8 vCPUs (AMD EPYC, Intel Xeon).", "rev-vdW-DF2 single points on 3 structures in the DFT code, with a search for lower electronic states (121 atoms): 204 s on 16 vCPUs (AMD EPYC).", "optB88-vdW single points on 3 structures in the DFT code, with a search for lower electronic states (121 atoms): 506 s on 16 vCPUs (Intel Xeon).", "HSE06-D3(BJ) single points on 3 structures in the DFT code, with a search for lower electronic states (121 atoms): 3,018 s on 16 vCPUs (Intel Xeon).", "ωB97M-V single points on 3 structures in the DFT code, with a search for lower electronic states (121 atoms): 8,120 s on 16 vCPUs (AMD EPYC).", "r²SCAN+rVV10 search for saddles and their ends in the DFT code, with the learned potential PET-MAD choosing the steps, 5 runs (121 atoms): 1,557 to 5,476 s each on 16 vCPUs (AMD EPYC, Intel Xeon).", "rev-vdW-DF2 single points on 5 structures in the DFT code, with a search for lower electronic states, 2 runs (121 atoms): 590 to 1,090 s each on 16 vCPUs (Intel Xeon).", "optB88-vdW single points on 5 structures in the DFT code, with a search for lower electronic states, 2 runs (121 atoms): 466 to 1,088 s each on 16 vCPUs (AMD EPYC, Intel Xeon).", "HSE06-D3(BJ) single points on 5 structures in the DFT code, with a search for lower electronic states, 2 runs (121 atoms): 1,923 to 7,412 s each on 16 vCPUs (AMD EPYC, Intel Xeon).", "ωB97M-V single points on 5 structures in the DFT code, with a search for lower electronic states, 2 runs (121 atoms): 23,584 to 28,072 s each on 16 vCPUs (Intel Xeon).", "r²SCAN+rVV10 force constants by finite differences in the DFT code, 15 runs (105 to 121 atoms): 91 to 2,168 s each on 16 vCPUs (AMD EPYC, Intel Xeon).", "r²SCAN+rVV10 force constants by finite differences in the DFT code, 3 runs (2 to 16 atoms): 25 to 1,131 s each on 8 vCPUs (AMD EPYC, Intel Xeon).", "HSE06-D3(BJ) single point of a molecule in the DFT code, with a search for lower electronic states (16 atoms): 48 s on 16 vCPUs (AMD EPYC).", "ωB97M-V single point of a molecule in the DFT code, with a search for lower electronic states (16 atoms): 98 s on 16 vCPUs (AMD EPYC)."]}